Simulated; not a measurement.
{"formula": "NaScV2O7", "space_group": "C2", "property": "refractive index and optical absorption", "method": {"name": "r²SCAN by independent particles, moved to HSE06's gap, without excitons, local fields, phonons or spin–orbit coupling", "program": "dft", "known_error": "In our tests on 54 crystals with direct gaps over 1.2 eV, it missed the refractive index measured below the gap by 3% on average, while Abbe numbers were about a quarter too high, and absorption near the edge was often only half the measured."}, "notes": ["The onsets share the error of HSE06's gap. In our tests on 35 oxides of early transition metals to which it gave over 4 eV, HSE06's gap was always wider than the measured one, mostly an edge of absorption, by 1.0 eV on average.", "Coordinates of k are in the reciprocal axes of the conventional cell.", "The remaining notes are on the crystal's structure and ground state.", "In a chromate or an alkali metal's vanadate, the gap in r²SCAN can be too wide, as four were by 15 to 23% in our tests."], "values": {"refractive_index_at_long_wavelengths": 1.99, "electronic_permittivity": 3.97, "refractive_index_at_589_nm": 2.05, "refractive_index_at_589_nm_by_polarisation": {"at 18° from a": 2.0, "along b": 2.06, "at 31° from c": 2.1}, "birefringence_at_long_wavelengths": 0.091, "birefringence_at_589_nm": 0.096, "abbe_number": 22, "onset_of_direct_absorption_at_1_per_μm_eV": 4.75, "onset_above_band_gap_eV": 0.04, "onset_of_direct_absorption_at_10_per_μm_eV": 4.88, "direct_absorption_at_589_nm_per_μm": 0, "efficiency_of_an_ideal_solar_cell_0.5_μm_thick_by_direct_absorption_percent": 0.0}, "structure": {"cell": {"a": 7.244, "b": 8.673, "c": 4.872, "beta": 103.15}, "sites": [["Na", "2a", 0, 0, 0], ["Sc", "2a", 0, 0.6136, 0], ["V", "4c", 0.2104, 0.2757, 0.4147], ["O", "2b", 0, 0.2032, 0.5], ["O", "4c", 0.1221, 0.7914, 0.2827], ["O", "4c", 0.1667, 0.4471, 0.2503], ["O", "4c", 0.2283, 0.6444, 0.8054]], "relaxed_in": "r²SCAN", "starting_structure": "a calculated one from the Open Quantum Materials Database"}, "ground_state": {"method": "r²SCAN", "program": "dft", "energy_above_hull_meV_per_atom": 0, "magnetic_order": "none"}, "notes_on_the_results": {"notes": ["Every transition is moved up by 1.17 eV, which makes the least direct gap 4.75 eV, as in HSE06. The band gap in HSE06 is 4.71 eV, and without phonons nothing is absorbed between the two.", "The transition across r²SCAN's least direct gap, at the zone-boundary point k = (0.5, 0.5, 0), is weak: its Kane energy 2|p|²/m is 0.26 eV, as a mean over polarisations. No transition at that point up to 3.0 eV higher has a mean Kane energy of 1 eV.", "The polarisations' onsets lie close together: their spread, from where one reaches 1 per μm to where all do, is 0.06 eV.", "Up to 12 eV, the mean ε₂, smoothed by 0.1 eV, has 5 peaks, of which the lowest in energy and the most prominent are 5.5 at 5.4 eV, 5.7 at 6.1 eV, 5.2 at 8.2 eV and 4.0 at 10.0 eV."]}, "run_times": {"this_property": ["HSE06 single point with band energies (11 atoms, 36 k-points, bands at 8 k-points): 14 s on 16 vCPUs (AMD EPYC).", "r²SCAN single point with independent-particle optics (11 atoms, 120 k-points, 60-point k-mesh for the optics, 92 bands, k·p interpolation between the k-points): 36 s on 4 vCPUs (AMD EPYC).", "r²SCAN single point with independent-particle optics (11 atoms, 120 k-points, 1 k-point for the optics, 35 empty bands): 17 s on 4 vCPUs (AMD EPYC).", "Together these used 7.3 vCPU-minutes."]}}